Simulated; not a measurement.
{"formula": "La4Bi2S9", "space_group": "Pnma", "property": "point defect", "of": {"defect": "S vacancy", "site": ["S", "4c", 0.4987, 0.25, 0.6119]}, "method": {"name": "DD-RSH-CAM supercell at one k-point, with the atoms held where r²SCAN+rVV10 left them after a search in PBEsol, and corrected for its size", "program": "VASP 6.6.1, with our DFT code for the band gap and the permittivities, and pydefect 0.10.1 for the correction", "known_error": "Seven anion vacancies' levels were 0.2 eV from measured ones on average."}, "notes": ["The exact exchange is cut off at 10.2 Å, the radius of a sphere of the supercell's volume, but the nearest images lie only 12.1 Å apart. A bond's or an ion's electrons spread over an Å or two, so they partly exchange with their own copies, which lowers the valence band, and can put a level in DD-RSH-CAM too high in the gap by perhaps 0.2 eV."], "caution": "Some of these results are doubtful; see the notes after them.", "structure": {"cell": {"a": 28.467, "b": 4.025, "c": 12.907}, "sites": [["La", "4c", 0.0509, 0.25, 0.2444], ["La", "4c", 0.1866, 0.25, 0.1124], ["La", "4c", 0.3075, 0.25, 0.9319], ["La", "4c", 0.3206, 0.25, 0.2674], ["Bi", "4c", 0.0606, 0.25, 0.5742], ["Bi", "4c", 0.4344, 0.25, 0.4445], ["S", "4c", 0.1341, 0.25, 0.9013], ["S", "4c", 0.1453, 0.25, 0.322], ["S", "4c", 0.1574, 0.25, 0.598], ["S", "4c", 0.2558, 0.25, 0.7358], ["S", "4c", 0.2687, 0.25, 0.469], ["S", "4c", 0.3881, 0.25, 0.6286], ["S", "4c", 0.4396, 0.25, 0.2115], ["S", "4c", 0.4602, 0.25, 0.9049], ["S", "4c", 0.4987, 0.25, 0.6119]], "relaxed_in": "r²SCAN+rVV10", "starting_structure": "a calculated one from the Materials Project"}, "values": {"stable_charges": null, "transition_levels": null}, "ground_state": {"method": "r²SCAN+rVV10", "program": "our DFT code", "energy_above_hull_meV_per_atom": 13, "magnetic_order": "none"}, "notes_on_the_results": {"notes": ["Charges from +2 to 0 were calculated, in a supercell of 180 atoms whose images lie 12.1 Å apart. There, at one mean-value k-point, away from Γ, VASP relaxed eight defect structures with PBEsol, and then, with r²SCAN+rVV10, the best at each charge that the defect held. A relaxation stops, often at its first step in the second functional, once it is predicted to gain under 4 meV more in the first or 8 meV in the second, and that gain is counted. One that runs out of steps may have up to 50 meV left. The size correction (after Kumagai and Oba) uses a static permittivity of 23 to 30 by axis. Of three sites it is on the one that is lowest at a charge of +2, by 0.25 and 0.31 eV in PBEsol. Its other charges were started only there, and on another site its levels may differ. Of the nine sites that S has, only three were calculated.", "VASP then ran DD-RSH-CAM on three of the defect's structures and on the perfect cell, with the atoms held. Those are the states that were stable in r²SCAN or might become so, and the hybrid hasn't tested any other charge. The valence-band top is the perfect cell's highest level, moved by r²SCAN's step from its k-point to the true top, and the gap of 1.8 eV is DD-RSH-CAM's by our DFT code. These values leave out spin–orbit coupling, which narrows the ground state's gap by 0.03 eV. DD-RSH-CAM's share of exact exchange falls from 100% at short range to 12% at long range, which is the inverse of the crystal's electronic permittivity, and is half way between at 0.4 Å.", "Its levels in DD-RSH-CAM aren't settled, since the exact exchange reaches too far for a supercell of this shape.", "Counting from the valence-band top, the study from r²SCAN+rVV10's energies, in HSE06's gap of 1.7 eV, has (+2/0) at 1.13 eV. That puts (+2/0) 0.58 eV below HSE06's conduction-band bottom.", "These further numbers aren't settled. By DD-RSH-CAM's own states, at +2, +1 and 0, (+2/0) lies 0.55 eV below the conduction-band bottom.", "The remaining notes are on the crystal's structure and ground state.", "Spin–orbit coupling narrows the gap in r²SCAN+rVV10 little, if at all. In our tests on such compounds of Pb, Bi or Po, that gap was typically 20 to 30% narrower than HSE06's, which may itself be too wide."]}, "run_times": {"this_property": ["Our DFT code, r²SCAN DFPT permittivity and Born charges with their ground state (60 atoms, 16 k-points, further k-points of its own for the field's response): 2.7 min on 16 vCPUs (AMD EPYC).", "Our DFT code, RPA@r²SCAN dielectric matrix at one q-point with its ground state (60 atoms, 2 k-points, 6,170 empty bands, 100 eV screening cutoff): 38 min on 16 vCPUs (AMD EPYC).", "Our DFT code, DD-RSH-CAM single point (60 atoms, 6 k-points): 15 min on 32 vCPUs (Intel Xeon).", "Our DFT code, r²SCAN single point, 2 runs (60 atoms): 23 s (10 k-points) and 47 s (28 k-points) on 16 vCPUs (AMD EPYC).", "Our DFT code, r²SCAN single point with band energies, 2 runs (60 atoms, 10 k-points): 35 s (bands at 9 k-points) and 99 s (bands at 40 k-points) on 16 vCPUs (AMD EPYC).", "Our DFT code, HSE06 single point (60 atoms, 6 k-points): 12 min on 32 vCPUs (AMD EPYC).", "Our DFT code, r²SCAN single point with band energies (60 atoms, 21 k-points, bands at 4 k-points): 21 s on 16 vCPUs (AMD EPYC).", "Our DFT code, r²SCAN DFPT Γ-point phonons, permittivity and Born charges with their ground state (60 atoms, 16 k-points, further k-points of its own for the field's response): 15 min on 16 vCPUs (AMD EPYC).", "pydefect, finite-size charge corrections, 10 runs: 2 to 4 s each on 4 vCPUs, summing to 29 s.", "Its runs, timed or not, include those on the perfect crystal, and the semilocal search for the defect's structures."]}}